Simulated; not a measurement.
{"formula": "Au2Sb3", "space_group": "R-3m", "property": "Mössbauer parameters", "of": {"nucleus": "197Au"}, "method": {"name": "r²SCAN+rVV10", "program": "dft", "known_error": "Those of linear gold(I) were 11 to 38% too small, and those of square-planar gold(III) up to 1.9 mm/s off, most of all where the measured one is near zero."}, "notes": ["Spin–orbit coupling is left out, which can move the gradients at and beside Au and Sb. In our tests it moved some heavy elements' by next to nothing, and Bi's in Bi₂Se₃ by over half.", "The line was fitted to shifts from −1.47 to +2.45 mm/s, so one outside that range may be further off."], "caution": "Some of these results are doubtful; see the notes after them.", "structure": {"cell": {"a": 4.105, "c": 49.197}, "sites": [["Au", "6c", 0, 0, 0.0512], ["Au", "6c", 0, 0, 0.1519], ["Sb", "6c", 0, 0, 0.2524], ["Sb", "6c", 0, 0, 0.3546], ["Sb", "6c", 0, 0, 0.4572]], "relaxed_in": "r²SCAN+rVV10", "starting_structure": "a calculated one, made by putting other elements into a structure from the Materials Project or the Crystallography Open Database and relaxing it with the learned potential PET-OMat"}, "values": {"sites": {"Au1": {"isomer_shift_mm_per_s": null, "quadrupole_splitting_mm_per_s": 0.4, "Vzz_1e21_V_per_m2": 3.75, "asymmetry": 0, "Vzz_axis": "along c"}, "Au2": {"isomer_shift_mm_per_s": null, "quadrupole_splitting_mm_per_s": 0.6, "Vzz_1e21_V_per_m2": 5.62, "asymmetry": 0, "Vzz_axis": "along c"}}}, "ground_state": {"method": "r²SCAN+rVV10", "program": "dft", "energy_above_hull_meV_per_atom": 35, "magnetic_order": "none"}, "notes_on_the_results": {"notes": ["The parameters are for atoms at rest. Velocities are for the γ ray of 77.3 keV. The splitting has the sign of eQVzz, for the ground level's tabulated quadrupole moment Q of +547 mb (Stone, IAEA, INDC(NDS)-0833, 2021). A site's number counts its element's sites in the structure's order.", "At Au1 the isomer shift comes out as +3.52 mm/s.", "At Au1, a coarser mesh of k-points changes the quadrupole splitting by 0.02 mm/s.", "At Au2 the isomer shift comes out as +2.86 mm/s.", "By Löwdin's projections in the DFT code, Au1's d orbitals hold 9.56 electrons, and dxy + dx²−y² − (dxz + dyz)/2 − dz² is −0.02, with z along the axis of Vzz; Au2's d orbitals hold 9.63 electrons, and dxy + dx²−y² − (dxz + dyz)/2 − dz² is −0.03, with z along the axis of Vzz. These counts move charge from anions to cations, so they compare only between sites with like neighbours, and to about 0.03 electron. A positive imbalance makes Vzz more positive, but uneven p orbitals, which aren't counted, often outweigh it.", "The isomer shift is against a source in Pt, from the density at the nucleus by a straight line that is fitted to the measured shifts of 12 sites. It misses those by nearly a fifth of their range, so the shift isn't given as a value."]}, "run_times": {"this_property": ["r²SCAN+rVV10 single point with electric field gradients (10 atoms, 1,600 k-points): 84 s on 4 vCPUs (Intel Xeon).", "r²SCAN+rVV10 single point with electric field gradients on a coarser k-mesh as a check (10 atoms, 1,024 k-points): 85 s on 4 vCPUs (Intel Xeon).", "r²SCAN+rVV10 single point (10 atoms, 361 k-points): 21 s on 4 vCPUs (AMD EPYC).", "Together these used 13 vCPU-minutes."]}}